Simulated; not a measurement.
{"material": "amorphous Si₀.₇Ta₀.₃O₁.₈₄N₀.₂ on 4H-SiC", "family": "amorphous insulators on GaN and silicon carbide", "design": {"channel": "4H-SiC", "host": "Si", "guest": "Ta", "share": 0.3, "nitrogen": 0.1}, "what": "one periodic stack of amorphous Si₀.₇Ta₀.₃O₁.₈₄N₀.₂ and 4H-SiC(0001), with two interfaces", "formula": "Ta10C120H24N8O73Si144", "method": "Quenched from the melt with the learned potential PET-MAD, and partly relaxed in r²SCAN with the channel's inner planes held. The barriers use this stack's line-up, HSE06 edges for the channel, and dielectric-dependent PBE0 edges for the vibrating glass. The channel is two mirrored halves, whose backs are capped with hydrogen and face each other across a gap.", "check_against_measurements": {"summary": "Barriers for holes were compared with 18 photoemission values from three groups, mostly of simple oxides on GaN. A change of insulator within one group's values was 0.63 eV off, against 1.03 eV for predicting no change, but among the metal oxides alone it was hardly better than predicting no change. Barriers for electrons failed the same check (1.6 eV off, no better than no change), and oxynitrides, the interface's own dipole and the other properties are unchecked.", "properties": {"barrier for holes": {"bar": "missed, with an error in a change of 0.63 eV, where 0.5 was allowed and predicting no change gives 1.03", "least_change_taken_as_resolved": "0.65 eV"}}, "failed": {"barrier for electrons": "an error in a change of 1.63 eV, against a bar of 0.50 and 1.60 for predicting no change"}}, "known_limit": "Against 12 measured cases on GaN and SiC, ten of this method's conduction edges were within about 0.8 eV, as often high as low. MgO's was about 3 eV too low, and that of an oxide of Al and Ti 1.5 eV too high. So a change in the barrier for electrons between insulators was no better than predicting none.", "caveats": ["By our own rule, a cell is partly crystallised if its cations' strongest Bragg peak is over half a perfect crystal's. Glassy ones have 0.15 to 0.4 of it, and some lie between.", "The hybrid's gaps of these glasses can miss those of real films by about 2 eV either way. Silica's is 9.9 eV against a measured 8.9 (Afanas'ev and Stesmans, 2000), and MgO's barriers on GaN are 2.3 eV for holes and 0.1 for electrons, against a measured 1.2 and 2.8 (Supardan and colleagues, 2019)."], "against_photoemission": "This very pair wasn't compared. In the check's SiO₂ on 4H-SiC, the insulator's conduction edge over the channel's valence edge is 0.13 eV above one group's measured value, and the barrier for holes is 0.88 eV above one group's measured value. Nitrogen moves the valence edge, and this design may miss by another amount.", "quench_ps": 13.8, "partly_crystallised": false, "strongest_bragg_peak_of_the_cations": 0.223, "barriers_ev": {"electrons": 1.603, "holes": 1.826}, "r2scan_gap_at_one_k_point_ev": 2.768, "largest_force_left_ev_angstrom": 0.067, "structure_from_learned_potential": {"lattice_angstrom": [[9.228, 5.328, 0.0], [-9.228, 5.328, 0.0], [0.0, 0.0, 45.362]], "sites_fractional": [["Si", 0.0211, 0.5151, 0.6084], ["Si", 0.1726, 0.8414, 0.6032], ["Si", 0.0038, 0.0036, 0.6027], ["Si", 0.1721, 0.3354, 0.6026], ["Si", 0.3427, 0.6782, 0.6022], ["Si", 0.335, 0.1687, 0.6012], ["Si", 0.496, 0.5007, 0.6037], ["Si", 0.6779, 0.8466, 0.6062], ["Si", 0.5005, 0.0059, 0.6047], ["Si", 0.6654, 0.3382, 0.6052], ["Si", 0.8342, 0.67, 0.6058], ["Si", 0.8414, 0.1757, 0.6035], ["C", 0.1735, 0.6753, 0.59], ["C", 0.337, 0.0036, 0.5881], ["C", 0.1688, 0.1689, 0.5886], ["C", 0.3355, 0.5058, 0.5894], ["C", 0.5103, 0.8438, 0.5908], ["C", 0.5014, 0.3385, 0.5892], ["C", 0.667, 0.6709, 0.5921], ["C", 0.8389, 0.0077, 0.5893], ["C", 0.6701, 0.1723, 0.5918], ["C", 0.8421, 0.5046, 0.5935], ["C", 0.0009, 0.8341, 0.5907], ["C", 0.0074, 0.3434, 0.5914], ["Si", 0.1668, 0.6675, 0.5486], ["Si", 0.334, 0.0, 0.5477], ["Si", 0.1666, 0.1668, 0.5478], ["Si", 0.3338, 0.5008, 0.5481], ["Si", 0.5024, 0.8357, 0.5489], ["Si", 0.5005, 0.3345, 0.5482], ["Si", 0.6666, 0.6676, 0.5494], ["Si", 0.8337, 0.001, 0.5484], ["Si", 0.6668, 0.1674, 0.5492], ["Si", 0.8358, 0.5009, 0.5501], ["Si", 0.9997, 0.8329, 0.5488], ["Si", 0.0011, 0.3358, 0.5491], ["C", 0.1667, 0.5, 0.5349], ["C", 0.3333, 0.8333, 0.5349], ["C", 0.1667, 1.0, 0.5349], ["C", 0.3333, 0.3333, 0.5349], ["C", 0.5, 0.6667, 0.5349], ["C", 0.5, 0.1667, 0.5349], ["C", 0.6667, 0.5, 0.5349], ["C", 0.8333, 0.8333, 0.5349], ["C", 0.6667, 1.0, 0.5349], ["C", 0.8333, 0.3333, 0.5349], ["C", 0.0, 0.6667, 0.5349], ["C", 0.0, 0.1667, 0.5349], ["Si", 0.1667, 0.5, 0.4931], ["Si", 0.3333, 0.8333, 0.4931], ["Si", 0.1667, 1.0, 0.4931], ["Si", 0.3333, 0.3333, 0.4931], ["Si", 0.5, 0.6667, 0.4931], ["Si", 0.5, 0.1667, 0.4931], ["Si", 0.6667, 0.5, 0.4931], ["Si", 0.8333, 0.8333, 0.4931], ["Si", 0.6667, 1.0, 0.4931], ["Si", 0.8333, 0.3333, 0.4931], ["Si", 0.0, 0.6667, 0.4931], ["Si", 0.0, 0.1667, 0.4931], ["C", 0.1667, 0.6667, 0.4792], ["C", 0.3333, 0.0, 0.4792], ["C", 0.1667, 0.1667, 0.4792], ["C", 0.3333, 0.5, 0.4792], ["C", 0.5, 0.8333, 0.4792], ["C", 0.5, 0.3333, 0.4792], ["C", 0.6667, 0.6667, 0.4792], ["C", 0.8333, 0.0, 0.4792], ["C", 0.6667, 0.1667, 0.4792], ["C", 0.8333, 0.5, 0.4792], ["C", 0.0, 0.8333, 0.4792], ["C", 0.0, 0.3333, 0.4792], ["Si", 0.1667, 0.6667, 0.4376], ["Si", 0.3333, 0.0, 0.4376], ["Si", 0.1667, 0.1667, 0.4376], ["Si", 0.3333, 0.5, 0.4376], ["Si", 0.5, 0.8333, 0.4376], ["Si", 0.5, 0.3333, 0.4376], ["Si", 0.6667, 0.6667, 0.4376], ["Si", 0.8333, 0.0, 0.4376], ["Si", 0.6667, 0.1667, 0.4376], ["Si", 0.8333, 0.5, 0.4376], ["Si", 0.0, 0.8333, 0.4376], ["Si", 0.0, 0.3333, 0.4376], ["C", 1.0, 0.5, 0.4238], ["C", 0.1667, 0.8333, 0.4238], ["C", 0.0, 0.0, 0.4238], ["C", 0.1667, 0.3333, 0.4238], ["C", 0.3333, 0.6667, 0.4238], ["C", 0.3333, 0.1667, 0.4238], ["C", 0.5, 0.5, 0.4238], ["C", 0.6667, 0.8333, 0.4238], ["C", 0.5, 1.0, 0.4238], ["C", 0.6667, 0.3333, 0.4238], ["C", 0.8333, 0.6667, 0.4238], ["C", 0.8333, 0.1667, 0.4238], ["Si", 1.0, 0.5, 0.3821], ["Si", 0.1667, 0.8333, 0.3821], ["Si", 0.0, 0.0, 0.3821], ["Si", 0.1667, 0.3333, 0.3821], ["Si", 0.3333, 0.6667, 0.3821], ["Si", 0.3333, 0.1667, 0.3821], ["Si", 0.5, 0.5, 0.3821], ["Si", 0.6667, 0.8333, 0.3821], ["Si", 0.5, 1.0, 0.3821], ["Si", 0.6667, 0.3333, 0.3821], ["Si", 0.8333, 0.6667, 0.3821], ["Si", 0.8333, 0.1667, 0.3821], ["C", 0.1667, 0.6667, 0.3682], ["C", 0.3333, 0.0, 0.3682], ["C", 0.1667, 0.1667, 0.3682], ["C", 0.3333, 0.5, 0.3682], ["C", 0.5, 0.8333, 0.3682], ["C", 0.5, 0.3333, 0.3682], ["C", 0.6667, 0.6667, 0.3682], ["C", 0.8333, 0.0, 0.3682], ["C", 0.6667, 0.1667, 0.3682], ["C", 0.8333, 0.5, 0.3682], ["C", 0.0, 0.8333, 0.3682], ["C", 0.0, 0.3333, 0.3682], ["H", 0.1667, 0.6667, 0.3446], ["H", 0.3333, 0.0, 0.3446], ["H", 0.1667, 0.1667, 0.3446], ["H", 0.3333, 0.5, 0.3446], ["H", 0.5, 0.8333, 0.3446], ["H", 0.5, 0.3333, 0.3446], ["H", 0.6667, 0.6667, 0.3446], ["H", 0.8333, 0.0, 0.3446], ["H", 0.6667, 0.1667, 0.3446], ["H", 0.8333, 0.5, 0.3446], ["H", 0.0, 0.8333, 0.3446], ["H", 0.0, 0.3333, 0.3446], ["Si", 0.9894, 0.4983, 0.0], ["Si", 0.1616, 0.8333, 0.0002], ["Si", 0.9962, 0.9993, 0.001], ["Si", 0.1618, 0.3359, 0.0013], ["Si", 0.3249, 0.6648, 0.0018], ["Si", 0.3247, 0.1628, 0.9986], ["Si", 0.4888, 0.5012, 0.9978], ["Si", 0.6638, 0.836, 0.999], ["Si", 0.5004, 0.0003, 0.9987], ["Si", 0.6615, 0.3321, 0.0015], ["Si", 0.8274, 0.662, 0.9999], ["Si", 0.8343, 0.1698, 0.0016], ["C", 0.1581, 0.6657, 0.0136], ["C", 0.3326, 0.0001, 0.0128], ["C", 0.1628, 0.1674, 0.014], ["C", 0.3285, 0.5, 0.0149], ["C", 0.4967, 0.8333, 0.0133], ["C", 0.492, 0.3329, 0.0117], ["C", 0.661, 0.6663, 0.0117], ["C", 0.8301, 0.9997, 0.0138], ["C", 0.6637, 0.1655, 0.0138], ["C", 0.827, 0.4986, 0.0155], ["C", 0.9941, 0.831, 0.014], ["C", 0.9971, 0.3369, 0.0148], ["Si", 0.1646, 0.6664, 0.0555], ["Si", 0.3337, 0.0002, 0.0551], ["Si", 0.1664, 0.1669, 0.0556], ["Si", 0.3329, 0.4998, 0.0559], ["Si", 0.4998, 0.8337, 0.0553], ["Si", 0.498, 0.3334, 0.0548], ["Si", 0.6654, 0.6665, 0.0547], ["Si", 0.8328, 0.9996, 0.0556], ["Si", 0.6659, 0.1662, 0.0556], ["Si", 0.8328, 0.5, 0.0562], ["Si", 0.9988, 0.8325, 0.0556], ["Si", 0.9997, 0.3344, 0.056], ["C", 0.1667, 0.5, 0.0693], ["C", 0.3333, 0.8333, 0.0693], ["C", 0.1667, 1.0, 0.0693], ["C", 0.3333, 0.3333, 0.0693], ["C", 0.5, 0.6667, 0.0693], ["C", 0.5, 0.1667, 0.0693], ["C", 0.6667, 0.5, 0.0693], ["C", 0.8333, 0.8333, 0.0693], ["C", 0.6667, 1.0, 0.0693], ["C", 0.8333, 0.3333, 0.0693], ["C", 0.0, 0.6667, 0.0693], ["C", 0.0, 0.1667, 0.0693], ["Si", 0.1667, 0.5, 0.111], ["Si", 0.3333, 0.8333, 0.111], ["Si", 0.1667, 1.0, 0.111], ["Si", 0.3333, 0.3333, 0.111], ["Si", 0.5, 0.6667, 0.111], ["Si", 0.5, 0.1667, 0.111], ["Si", 0.6667, 0.5, 0.111], ["Si", 0.8333, 0.8333, 0.111], ["Si", 0.6667, 1.0, 0.111], ["Si", 0.8333, 0.3333, 0.111], ["Si", 0.0, 0.6667, 0.111], ["Si", 0.0, 0.1667, 0.111], ["C", 0.1667, 0.6667, 0.1249], ["C", 0.3333, 0.0, 0.1249], ["C", 0.1667, 0.1667, 0.1249], ["C", 0.3333, 0.5, 0.1249], ["C", 0.5, 0.8333, 0.1249], ["C", 0.5, 0.3333, 0.1249], ["C", 0.6667, 0.6667, 0.1249], ["C", 0.8333, 0.0, 0.1249], ["C", 0.6667, 0.1667, 0.1249], ["C", 0.8333, 0.5, 0.1249], ["C", 0.0, 0.8333, 0.1249], ["C", 0.0, 0.3333, 0.1249], ["Si", 0.1667, 0.6667, 0.1665], ["Si", 0.3333, 0.0, 0.1665], ["Si", 0.1667, 0.1667, 0.1665], ["Si", 0.3333, 0.5, 0.1665], ["Si", 0.5, 0.8333, 0.1665], ["Si", 0.5, 0.3333, 0.1665], ["Si", 0.6667, 0.6667, 0.1665], ["Si", 0.8333, 0.0, 0.1665], ["Si", 0.6667, 0.1667, 0.1665], ["Si", 0.8333, 0.5, 0.1665], ["Si", 0.0, 0.8333, 0.1665], ["Si", 0.0, 0.3333, 0.1665], ["C", 1.0, 0.5, 0.1803], ["C", 0.1667, 0.8333, 0.1803], ["C", 0.0, 0.0, 0.1803], ["C", 0.1667, 0.3333, 0.1803], ["C", 0.3333, 0.6667, 0.1803], ["C", 0.3333, 0.1667, 0.1803], ["C", 0.5, 0.5, 0.1803], ["C", 0.6667, 0.8333, 0.1803], ["C", 0.5, 1.0, 0.1803], ["C", 0.6667, 0.3333, 0.1803], ["C", 0.8333, 0.6667, 0.1803], ["C", 0.8333, 0.1667, 0.1803], ["Si", 1.0, 0.5, 0.222], ["Si", 0.1667, 0.8333, 0.222], ["Si", 0.0, 0.0, 0.222], ["Si", 0.1667, 0.3333, 0.222], ["Si", 0.3333, 0.6667, 0.222], ["Si", 0.3333, 0.1667, 0.222], ["Si", 0.5, 0.5, 0.222], ["Si", 0.6667, 0.8333, 0.222], ["Si", 0.5, 1.0, 0.222], ["Si", 0.6667, 0.3333, 0.222], ["Si", 0.8333, 0.6667, 0.222], ["Si", 0.8333, 0.1667, 0.222], ["C", 0.1667, 0.6667, 0.2359], ["C", 0.3333, 0.0, 0.2359], ["C", 0.1667, 0.1667, 0.2359], ["C", 0.3333, 0.5, 0.2359], ["C", 0.5, 0.8333, 0.2359], ["C", 0.5, 0.3333, 0.2359], ["C", 0.6667, 0.6667, 0.2359], ["C", 0.8333, 0.0, 0.2359], ["C", 0.6667, 0.1667, 0.2359], ["C", 0.8333, 0.5, 0.2359], ["C", 0.0, 0.8333, 0.2359], ["C", 0.0, 0.3333, 0.2359], ["H", 0.1667, 0.6667, 0.2595], ["H", 0.3333, 0.0, 0.2595], ["H", 0.1667, 0.1667, 0.2595], ["H", 0.3333, 0.5, 0.2595], ["H", 0.5, 0.8333, 0.2595], ["H", 0.5, 0.3333, 0.2595], ["H", 0.6667, 0.6667, 0.2595], ["H", 0.8333, 0.0, 0.2595], ["H", 0.6667, 0.1667, 0.2595], ["H", 0.8333, 0.5, 0.2595], ["H", 0.0, 0.8333, 0.2595], ["H", 0.0, 0.3333, 0.2595], ["O", 0.254, 0.5671, 0.8068], ["Si", 0.4273, 0.9344, 0.8673], ["O", 0.1604, 0.464, 0.9176], ["O", 0.2961, 0.7599, 0.6885], ["Ta", 0.3481, 0.5591, 0.9348], ["O", 0.6743, 0.3417, 0.9658], ["O", 0.2934, 0.1335, 0.9626], ["Si", 0.4153, 0.2035, 0.8536], ["O", 0.7111, 0.8807, 0.6418], ["O", 0.2945, 0.2064, 0.7424], ["O", 0.4334, 0.0639, 0.8477], ["O", 0.0625, 0.9249, 0.7216], ["Si", 0.1183, 0.5649, 0.7457], ["O", 0.9765, 0.0407, 0.8711], ["Ta", 0.9969, 0.2644, 0.9348], ["N", 0.6662, 0.8204, 0.8808], ["O", 0.9551, 0.8258, 0.7736], ["Si", 0.5646, 0.64, 0.8755], ["O", 0.0888, 0.6759, 0.7645], ["O", 0.1877, 0.329, 0.6379], ["O", 0.4376, 0.5448, 0.8993], ["O", 0.1543, 0.3457, 0.9652], ["Si", 0.859, 0.5029, 0.7213], ["Ta", 0.7832, 0.0094, 0.8738], ["O", 0.9177, 0.2941, 0.8597], ["N", 0.7675, 0.0523, 0.8312], ["O", 0.2829, 0.8732, 0.8867], ["Si", 0.6146, 0.6324, 0.8119], ["O", 0.6361, 0.3415, 0.64], ["O", 0.2708, 0.3588, 0.7818], ["O", 0.2707, 0.5109, 0.6791], ["Si", 0.7115, 0.4596, 0.8824], ["O", 0.2318, 0.9368, 0.7877], ["O", 0.2709, 0.1667, 0.8726], ["O", 0.4741, 0.1676, 0.7719], ["N", 0.0483, 0.401, 0.7636], ["Ta", 0.4118, 0.3035, 0.7807], ["O", 0.0095, 0.803, 0.8658], ["O", 0.4102, 0.8034, 0.8461], ["O", 0.5885, 0.5588, 0.6923], ["O", 0.0773, 0.5478, 0.6443], ["Si", 0.8076, 0.4837, 0.9501], ["N", 0.1176, 0.9565, 0.9133], ["O", 0.8495, 0.6457, 0.7298], ["O", 0.5476, 0.8551, 0.7247], ["O", 0.7682, 0.6674, 0.8271], ["O", 0.8096, 0.0701, 0.9166], ["Si", 0.1144, 0.8172, 0.8934], ["Si", 0.3291, 0.0125, 0.6527], ["N", 0.4863, 0.601, 0.8402], ["Si", 0.8576, 0.2816, 0.7641], ["O", 0.4746, 0.0112, 0.6407], ["Si", 0.3758, 0.7984, 0.7215], ["Si", 0.89, 0.2334, 0.8265], ["O", 0.322, 0.2964, 0.6852], ["O", 0.472, 0.4809, 0.6407], ["O", 0.9571, 0.4871, 0.9636], ["O", 0.5241, 0.0046, 0.9617], ["Ta", 0.6745, 0.506, 0.6665], ["O", 0.3536, 0.9216, 0.7383], ["Si", 0.7218, 0.9671, 0.7276], ["Si", 0.9139, 0.8157, 0.7386], ["N", 0.4921, 0.9398, 0.7902], ["Si", 0.2361, 0.6283, 0.6638], ["O", 0.0243, 0.7036, 0.8167], ["Si", 0.0765, 0.7889, 0.7858], ["Si", 0.909, 0.6713, 0.8428], ["O", 0.3274, 0.1493, 0.6367], ["Si", 0.3368, 0.6311, 0.8383], ["Ta", 0.2064, 0.1166, 0.7072], ["O", 0.6668, 0.8564, 0.9627], ["O", 0.8135, 0.662, 0.642], ["O", 0.5632, 0.3186, 0.871], ["O", 0.5655, 0.4961, 0.7882], ["O", 0.7946, 0.3699, 0.7455], ["O", 0.7763, 0.4435, 0.6907], ["O", 0.052, 0.2798, 0.815], ["O", 0.9999, 0.0025, 0.6383], ["O", 0.0104, 0.9972, 0.9648], ["Si", 0.3889, 0.9897, 0.7717], ["O", 0.4493, 0.7626, 0.9225], ["O", 0.1555, 0.85, 0.9642], ["Ta", 0.6062, 0.9398, 0.9323], ["O", 0.3075, 0.6528, 0.9666], ["O", 0.4598, 0.5082, 0.962], ["O", 0.0257, 0.5411, 0.7156], ["O", 0.1078, 0.1976, 0.9147], ["O", 0.3937, 0.2563, 0.8212], ["O", 0.0586, 0.6544, 0.9055], ["Ta", 0.6707, 0.9658, 0.7931], ["N", 0.8661, 0.5135, 0.8615], ["O", 0.643, 0.7747, 0.7933], ["O", 0.9049, 0.3427, 0.9122], ["O", 0.2895, 0.6436, 0.7391], ["O", 0.1967, 0.5541, 0.8613], ["O", 0.7963, 0.8672, 0.7328], ["O", 0.7631, 0.0416, 0.6956], ["O", 0.7522, 0.459, 0.9168], ["O", 0.8631, 0.1825, 0.6399], ["O", 0.3555, 0.6941, 0.6375], ["Si", 0.1468, 0.9873, 0.9498], ["O", 0.3089, 0.0362, 0.6869], ["Ta", 0.8766, 0.045, 0.6631], ["Ta", 0.0191, 0.4829, 0.8827], ["Si", 0.317, 0.4058, 0.6623], ["O", 0.0389, 0.1184, 0.69], ["O", 0.6838, 0.593, 0.8805], ["O", 0.8164, 0.2781, 0.7995], ["O", 0.8555, 0.1797, 0.966], ["Si", 0.1566, 0.4048, 0.792], ["N", 0.7765, 0.0928, 0.7567], ["Si", 0.1197, 0.0899, 0.891], ["O", 0.8218, 0.6336, 0.9639], ["O", 0.192, 0.8619, 0.6393], ["O", 0.5713, 0.0053, 0.8894]]}, "structure_after_r2scan": {"lattice_angstrom": [[9.228, 5.328, 0.0], [-9.228, 5.328, 0.0], [0.0, 0.0, 45.362]], "sites_fractional": [["Si", 0.0212, 0.5116, 0.6083], ["Si", 0.1728, 0.8386, 0.6031], ["Si", 0.0046, 0.0014, 0.6026], ["Si", 0.1729, 0.3325, 0.6027], ["Si", 0.3426, 0.6749, 0.6025], ["Si", 0.3355, 0.1662, 0.6013], ["Si", 0.4964, 0.498, 0.6038], ["Si", 0.6777, 0.8432, 0.6059], ["Si", 0.501, 0.0033, 0.6046], ["Si", 0.6658, 0.3356, 0.6051], ["Si", 0.8352, 0.6674, 0.6058], ["Si", 0.8417, 0.1729, 0.6038], ["C", 0.1739, 0.6728, 0.5901], ["C", 0.3375, 0.0015, 0.5881], ["C", 0.1696, 0.1668, 0.5886], ["C", 0.3359, 0.5035, 0.5896], ["C", 0.5098, 0.8408, 0.5909], ["C", 0.5017, 0.3361, 0.5893], ["C", 0.6677, 0.6684, 0.5923], ["C", 0.8393, 0.0056, 0.5894], ["C", 0.6708, 0.17, 0.5919], ["C", 0.8423, 0.5023, 0.5935], ["C", 0.0014, 0.832, 0.5907], ["C", 0.0078, 0.3404, 0.5916], ["Si", 0.167, 0.6672, 0.5487], ["Si", 0.334, 0.9997, 0.5478], ["Si", 0.1667, 0.1663, 0.5479], ["Si", 0.3339, 0.5004, 0.5483], ["Si", 0.5023, 0.8352, 0.549], ["Si", 0.5003, 0.3339, 0.5483], ["Si", 0.6665, 0.667, 0.5495], ["Si", 0.8338, 0.0008, 0.5484], ["Si", 0.667, 0.1669, 0.5493], ["Si", 0.8359, 0.5004, 0.5501], ["Si", 0.9998, 0.8324, 0.5488], ["Si", 0.0012, 0.3353, 0.5492], ["C", 0.1667, 0.5, 0.5349], ["C", 0.3333, 0.8333, 0.5349], ["C", 0.1667, 1.0, 0.5349], ["C", 0.3333, 0.3333, 0.5349], ["C", 0.5, 0.6667, 0.5349], ["C", 0.5, 0.1667, 0.5349], ["C", 0.6667, 0.5, 0.5349], ["C", 0.8333, 0.8333, 0.5349], ["C", 0.6667, 1.0, 0.5349], ["C", 0.8333, 0.3333, 0.5349], ["C", 0.0, 0.6667, 0.5349], ["C", 0.0, 0.1667, 0.5349], ["Si", 0.1667, 0.5, 0.4931], ["Si", 0.3333, 0.8333, 0.4931], ["Si", 0.1667, 1.0, 0.4931], ["Si", 0.3333, 0.3333, 0.4931], ["Si", 0.5, 0.6667, 0.4931], ["Si", 0.5, 0.1667, 0.4931], ["Si", 0.6667, 0.5, 0.4931], ["Si", 0.8333, 0.8333, 0.4931], ["Si", 0.6667, 1.0, 0.4931], ["Si", 0.8333, 0.3333, 0.4931], ["Si", 0.0, 0.6667, 0.4931], ["Si", 0.0, 0.1667, 0.4931], ["C", 0.1667, 0.6667, 0.4792], ["C", 0.3333, 0.0, 0.4792], ["C", 0.1667, 0.1667, 0.4792], ["C", 0.3333, 0.5, 0.4792], ["C", 0.5, 0.8333, 0.4792], ["C", 0.5, 0.3333, 0.4792], ["C", 0.6667, 0.6667, 0.4792], ["C", 0.8333, 0.0, 0.4792], ["C", 0.6667, 0.1667, 0.4792], ["C", 0.8333, 0.5, 0.4792], ["C", 0.0, 0.8333, 0.4792], ["C", 0.0, 0.3333, 0.4792], ["Si", 0.1667, 0.6667, 0.4376], ["Si", 0.3333, 0.0, 0.4376], ["Si", 0.1667, 0.1667, 0.4376], ["Si", 0.3333, 0.5, 0.4376], ["Si", 0.5, 0.8333, 0.4376], ["Si", 0.5, 0.3333, 0.4376], ["Si", 0.6667, 0.6667, 0.4376], ["Si", 0.8333, 0.0, 0.4376], ["Si", 0.6667, 0.1667, 0.4376], ["Si", 0.8333, 0.5, 0.4376], ["Si", 0.0, 0.8333, 0.4376], ["Si", 0.0, 0.3333, 0.4376], ["C", 1.0, 0.5, 0.4238], ["C", 0.1667, 0.8333, 0.4238], ["C", 0.0, 0.0, 0.4238], ["C", 0.1667, 0.3333, 0.4238], ["C", 0.3333, 0.6667, 0.4238], ["C", 0.3333, 0.1667, 0.4238], ["C", 0.5, 0.5, 0.4238], ["C", 0.6667, 0.8333, 0.4238], ["C", 0.5, 1.0, 0.4238], ["C", 0.6667, 0.3333, 0.4238], ["C", 0.8333, 0.6667, 0.4238], ["C", 0.8333, 0.1667, 0.4238], ["Si", 1.0, 0.5, 0.3821], ["Si", 0.1667, 0.8333, 0.3821], ["Si", 0.0, 0.0, 0.3821], ["Si", 0.1667, 0.3333, 0.3821], ["Si", 0.3333, 0.6667, 0.3821], ["Si", 0.3333, 0.1667, 0.3821], ["Si", 0.5, 0.5, 0.3821], ["Si", 0.6667, 0.8333, 0.3821], ["Si", 0.5, 1.0, 0.3821], ["Si", 0.6667, 0.3333, 0.3821], ["Si", 0.8333, 0.6667, 0.3821], ["Si", 0.8333, 0.1667, 0.3821], ["C", 0.1667, 0.6667, 0.3682], ["C", 0.3333, 0.0, 0.3682], ["C", 0.1667, 0.1667, 0.3682], ["C", 0.3333, 0.5, 0.3682], ["C", 0.5, 0.8333, 0.3682], ["C", 0.5, 0.3333, 0.3682], ["C", 0.6667, 0.6667, 0.3682], ["C", 0.8333, 0.0, 0.3682], ["C", 0.6667, 0.1667, 0.3682], ["C", 0.8333, 0.5, 0.3682], ["C", 0.0, 0.8333, 0.3682], ["C", 0.0, 0.3333, 0.3682], ["H", 0.1667, 0.6667, 0.3446], ["H", 0.3333, 0.0, 0.3446], ["H", 0.1667, 0.1667, 0.3446], ["H", 0.3333, 0.5, 0.3446], ["H", 0.5, 0.8333, 0.3446], ["H", 0.5, 0.3333, 0.3446], ["H", 0.6667, 0.6667, 0.3446], ["H", 0.8333, 0.0, 0.3446], ["H", 0.6667, 0.1667, 0.3446], ["H", 0.8333, 0.5, 0.3446], ["H", 0.0, 0.8333, 0.3446], ["H", 0.0, 0.3333, 0.3446], ["Si", 0.9895, 0.4951, 0.0001], ["Si", 0.1611, 0.8293, 0.0005], ["Si", 0.9958, 0.9955, 0.0008], ["Si", 0.1617, 0.3311, 0.0013], ["Si", 0.324, 0.6606, 0.0013], ["Si", 0.3235, 0.158, 0.9984], ["Si", 0.4891, 0.4971, 0.9982], ["Si", 0.6638, 0.8319, 0.9995], ["Si", 0.4997, 0.9965, 0.9987], ["Si", 0.6607, 0.3288, 0.0016], ["Si", 0.8269, 0.6586, 0.9998], ["Si", 0.8339, 0.166, 0.0013], ["C", 0.1584, 0.6626, 0.0136], ["C", 0.3324, 0.9967, 0.0129], ["C", 0.1623, 0.1636, 0.014], ["C", 0.3281, 0.4967, 0.0148], ["C", 0.4956, 0.8294, 0.0132], ["C", 0.491, 0.3287, 0.0118], ["C", 0.6611, 0.6629, 0.012], ["C", 0.8303, 0.9968, 0.0139], ["C", 0.6636, 0.1626, 0.0136], ["C", 0.8267, 0.4957, 0.0155], ["C", 0.9935, 0.8277, 0.014], ["C", 0.9971, 0.3335, 0.0146], ["Si", 0.1646, 0.6657, 0.0555], ["Si", 0.3338, 0.9997, 0.055], ["Si", 0.1663, 0.1663, 0.0555], ["Si", 0.3327, 0.4993, 0.0558], ["Si", 0.4994, 0.8329, 0.0552], ["Si", 0.4975, 0.3324, 0.0547], ["Si", 0.6655, 0.6658, 0.0548], ["Si", 0.833, 0.9992, 0.0556], ["Si", 0.666, 0.1656, 0.0554], ["Si", 0.8327, 0.4996, 0.0561], ["Si", 0.9984, 0.8318, 0.0555], ["Si", 0.9996, 0.3339, 0.0558], ["C", 0.1667, 0.5, 0.0693], ["C", 0.3333, 0.8333, 0.0693], ["C", 0.1667, 1.0, 0.0693], ["C", 0.3333, 0.3333, 0.0693], ["C", 0.5, 0.6667, 0.0693], ["C", 0.5, 0.1667, 0.0693], ["C", 0.6667, 0.5, 0.0693], ["C", 0.8333, 0.8333, 0.0693], ["C", 0.6667, 1.0, 0.0693], ["C", 0.8333, 0.3333, 0.0693], ["C", 0.0, 0.6667, 0.0693], ["C", 0.0, 0.1667, 0.0693], ["Si", 0.1667, 0.5, 0.111], ["Si", 0.3333, 0.8333, 0.111], ["Si", 0.1667, 1.0, 0.111], ["Si", 0.3333, 0.3333, 0.111], ["Si", 0.5, 0.6667, 0.111], ["Si", 0.5, 0.1667, 0.111], ["Si", 0.6667, 0.5, 0.111], ["Si", 0.8333, 0.8333, 0.111], ["Si", 0.6667, 1.0, 0.111], ["Si", 0.8333, 0.3333, 0.111], ["Si", 0.0, 0.6667, 0.111], ["Si", 0.0, 0.1667, 0.111], ["C", 0.1667, 0.6667, 0.1249], ["C", 0.3333, 0.0, 0.1249], ["C", 0.1667, 0.1667, 0.1249], ["C", 0.3333, 0.5, 0.1249], ["C", 0.5, 0.8333, 0.1249], ["C", 0.5, 0.3333, 0.1249], ["C", 0.6667, 0.6667, 0.1249], ["C", 0.8333, 0.0, 0.1249], ["C", 0.6667, 0.1667, 0.1249], ["C", 0.8333, 0.5, 0.1249], ["C", 0.0, 0.8333, 0.1249], ["C", 0.0, 0.3333, 0.1249], ["Si", 0.1667, 0.6667, 0.1665], ["Si", 0.3333, 0.0, 0.1665], ["Si", 0.1667, 0.1667, 0.1665], ["Si", 0.3333, 0.5, 0.1665], ["Si", 0.5, 0.8333, 0.1665], ["Si", 0.5, 0.3333, 0.1665], ["Si", 0.6667, 0.6667, 0.1665], ["Si", 0.8333, 0.0, 0.1665], ["Si", 0.6667, 0.1667, 0.1665], ["Si", 0.8333, 0.5, 0.1665], ["Si", 0.0, 0.8333, 0.1665], ["Si", 0.0, 0.3333, 0.1665], ["C", 1.0, 0.5, 0.1803], ["C", 0.1667, 0.8333, 0.1803], ["C", 0.0, 0.0, 0.1803], ["C", 0.1667, 0.3333, 0.1803], ["C", 0.3333, 0.6667, 0.1803], ["C", 0.3333, 0.1667, 0.1803], ["C", 0.5, 0.5, 0.1803], ["C", 0.6667, 0.8333, 0.1803], ["C", 0.5, 1.0, 0.1803], ["C", 0.6667, 0.3333, 0.1803], ["C", 0.8333, 0.6667, 0.1803], ["C", 0.8333, 0.1667, 0.1803], ["Si", 1.0, 0.5, 0.222], ["Si", 0.1667, 0.8333, 0.222], ["Si", 0.0, 0.0, 0.222], ["Si", 0.1667, 0.3333, 0.222], ["Si", 0.3333, 0.6667, 0.222], ["Si", 0.3333, 0.1667, 0.222], ["Si", 0.5, 0.5, 0.222], ["Si", 0.6667, 0.8333, 0.222], ["Si", 0.5, 1.0, 0.222], ["Si", 0.6667, 0.3333, 0.222], ["Si", 0.8333, 0.6667, 0.222], ["Si", 0.8333, 0.1667, 0.222], ["C", 0.1667, 0.6667, 0.2359], ["C", 0.3333, 0.0, 0.2359], ["C", 0.1667, 0.1667, 0.2359], ["C", 0.3333, 0.5, 0.2359], ["C", 0.5, 0.8333, 0.2359], ["C", 0.5, 0.3333, 0.2359], ["C", 0.6667, 0.6667, 0.2359], ["C", 0.8333, 0.0, 0.2359], ["C", 0.6667, 0.1667, 0.2359], ["C", 0.8333, 0.5, 0.2359], ["C", 0.0, 0.8333, 0.2359], ["C", 0.0, 0.3333, 0.2359], ["H", 0.1667, 0.6667, 0.2595], ["H", 0.3333, 0.0, 0.2595], ["H", 0.1667, 0.1667, 0.2595], ["H", 0.3333, 0.5, 0.2595], ["H", 0.5, 0.8333, 0.2595], ["H", 0.5, 0.3333, 0.2595], ["H", 0.6667, 0.6667, 0.2595], ["H", 0.8333, 0.0, 0.2595], ["H", 0.6667, 0.1667, 0.2595], ["H", 0.8333, 0.5, 0.2595], ["H", 0.0, 0.8333, 0.2595], ["H", 0.0, 0.3333, 0.2595], ["O", 0.2497, 0.5419, 0.8065], ["Si", 0.4251, 0.9088, 0.8678], ["O", 0.1578, 0.4455, 0.9178], ["O", 0.2945, 0.7469, 0.6895], ["Ta", 0.3462, 0.5457, 0.9354], ["O", 0.672, 0.3384, 0.9659], ["O", 0.2912, 0.1248, 0.9624], ["Si", 0.4166, 0.1777, 0.8543], ["O", 0.7117, 0.8758, 0.6415], ["O", 0.2996, 0.193, 0.7424], ["O", 0.4327, 0.0372, 0.8476], ["O", 0.0632, 0.9149, 0.7218], ["Si", 0.1174, 0.5417, 0.7456], ["O", 0.9761, 0.0222, 0.8703], ["Ta", 0.9991, 0.244, 0.9345], ["N", 0.6679, 0.7977, 0.878], ["O", 0.9581, 0.807, 0.7739], ["Si", 0.5594, 0.6171, 0.8749], ["O", 0.0876, 0.6523, 0.7645], ["O", 0.1898, 0.323, 0.638], ["O", 0.4313, 0.5322, 0.8993], ["O", 0.1568, 0.3355, 0.965], ["Si", 0.8606, 0.4871, 0.721], ["Ta", 0.7805, 0.9878, 0.8732], ["O", 0.9042, 0.2688, 0.8599], ["N", 0.7616, 0.0299, 0.8306], ["O", 0.2842, 0.856, 0.8881], ["Si", 0.6108, 0.6079, 0.8122], ["O", 0.6372, 0.3374, 0.64], ["O", 0.2633, 0.3258, 0.7843], ["O", 0.2716, 0.5023, 0.6791], ["Si", 0.7082, 0.4353, 0.8829], ["O", 0.2307, 0.9097, 0.7895], ["O", 0.2699, 0.1403, 0.8724], ["O", 0.4701, 0.1424, 0.7733], ["N", 0.0467, 0.3772, 0.7634], ["Ta", 0.4113, 0.281, 0.7817], ["O", 0.0109, 0.7825, 0.8655], ["O", 0.4013, 0.7731, 0.8475], ["O", 0.5953, 0.5556, 0.6924], ["O", 0.0777, 0.5416, 0.6444], ["Si", 0.8078, 0.4786, 0.9506], ["N", 0.1129, 0.9363, 0.9134], ["O", 0.8564, 0.6329, 0.7295], ["O", 0.5466, 0.835, 0.7256], ["O", 0.7635, 0.6438, 0.828], ["O", 0.8099, 0.0479, 0.9167], ["Si", 0.1136, 0.7974, 0.8937], ["Si", 0.3297, 0.0075, 0.6525], ["N", 0.48, 0.5737, 0.84], ["Si", 0.8547, 0.2624, 0.764], ["O", 0.4752, 0.0068, 0.6406], ["Si", 0.3744, 0.7783, 0.7222], ["Si", 0.8804, 0.2119, 0.8264], ["O", 0.3238, 0.2886, 0.6854], ["O", 0.4734, 0.4763, 0.641], ["O", 0.9564, 0.4834, 0.9639], ["O", 0.5226, 0.9971, 0.9618], ["Ta", 0.679, 0.502, 0.6662], ["O", 0.3522, 0.8997, 0.7396], ["Si", 0.7209, 0.948, 0.7277], ["Si", 0.9171, 0.8013, 0.739], ["N", 0.4912, 0.9141, 0.7913], ["Si", 0.2355, 0.6189, 0.6639], ["O", 0.0181, 0.6753, 0.8166], ["Si", 0.075, 0.7638, 0.7862], ["Si", 0.9062, 0.6491, 0.8429], ["O", 0.3284, 0.1451, 0.6369], ["Si", 0.3305, 0.6024, 0.8382], ["Ta", 0.2073, 0.1073, 0.7072], ["O", 0.6695, 0.849, 0.9633], ["O", 0.8174, 0.6588, 0.6422], ["O", 0.5624, 0.2874, 0.8729], ["O", 0.5644, 0.4736, 0.7883], ["O", 0.7948, 0.3536, 0.7452], ["O", 0.7771, 0.4334, 0.6902], ["O", 0.0427, 0.2568, 0.8156], ["O", 0.0012, 0.999, 0.6383], ["O", 0.0106, 0.9929, 0.9644], ["Si", 0.3873, 0.9649, 0.7732], ["O", 0.4572, 0.7511, 0.9236], ["O", 0.1532, 0.8415, 0.9646], ["Ta", 0.6079, 0.9314, 0.9334], ["O", 0.3026, 0.6427, 0.9661], ["O", 0.4617, 0.5012, 0.9623], ["O", 0.0256, 0.5196, 0.7154], ["O", 0.1122, 0.1813, 0.9139], ["O", 0.4009, 0.2377, 0.8225], ["O", 0.0578, 0.6336, 0.9051], ["Ta", 0.6703, 0.9412, 0.7925], ["N", 0.8615, 0.4919, 0.8617], ["O", 0.6412, 0.7499, 0.7936], ["O", 0.9041, 0.32, 0.9125], ["O", 0.289, 0.6217, 0.7392], ["O", 0.1883, 0.5225, 0.8608], ["O", 0.7959, 0.8496, 0.7344], ["O", 0.7615, 0.0228, 0.6959], ["O", 0.7608, 0.4466, 0.9169], ["O", 0.8627, 0.1779, 0.6404], ["O", 0.3553, 0.6881, 0.6379], ["Si", 0.1453, 0.9774, 0.9496], ["O", 0.3093, 0.027, 0.6869], ["Ta", 0.8768, 0.0385, 0.6628], ["Ta", 0.0139, 0.4594, 0.8827], ["Si", 0.3188, 0.3981, 0.6624], ["O", 0.0397, 0.1106, 0.6904], ["O", 0.6693, 0.5603, 0.8813], ["O", 0.8119, 0.2611, 0.7993], ["O", 0.8549, 0.1712, 0.9656], ["Si", 0.1509, 0.378, 0.7925], ["N", 0.7732, 0.0742, 0.7566], ["Si", 0.1177, 0.0687, 0.8903], ["O", 0.8196, 0.6285, 0.9637], ["O", 0.1921, 0.858, 0.6392], ["O", 0.5724, 0.982, 0.8892]]}, "definitions": "The barrier for holes is the channel's valence edge less the insulator's, and that for electrons is the insulator's conduction edge less the channel's. By our own rule, the glass's valence edge passes over one filled level for every 20 anions, which in oxides usually puts it 0.2 to 0.7 eV under the highest, and with nitrogen can put it further. Its conduction edge passes over up to as many empty levels that are spread over fewer than ten atoms.", "run_times": ["r²SCAN and HSE06 on the channel's crystal (8 atoms): 8 s on 16 vCPUs (Intel Xeon).", "melt, quench and vibrations of the glass with PET-MAD, 6 runs (110 atoms): 2,217 to 2,674 s each on 4 vCPUs (AMD EPYC).", "r²SCAN relaxation of the glass in the DFT code, 6 runs (110 atoms): 264 to 508 s each on 16 vCPUs (AMD EPYC, Intel Xeon).", "levels of the glass in the DFT code, once with HSE06 and twice with dielectric-dependent PBE0, 6 runs (110 atoms): 208 to 388 s each on 16 vCPUs (AMD EPYC, Intel Xeon).", "melt and quench of the insulator on the channel with PET-MAD, 10 runs (283 atoms): 765 to 2,012 s each on 16 vCPUs (AMD EPYC, Intel Xeon).", "r²SCAN relaxation of the stack in the DFT code, 10 runs (379 atoms): 174 to 486 s each on 16 vCPUs (AMD EPYC, Intel Xeon)."]}